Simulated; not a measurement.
{"formula": "Fe2GaCl8", "space_group": "Cm", "property": "refractive index and optical absorption", "method": {"name": "r²SCAN+U+rVV10 by independent particles, moved to HSE06's gap, without excitons, local fields, phonons or spin–orbit coupling", "program": "dft", "known_error": "We have no test on magnets, and in our tests on 54 other crystals with direct gaps over 1.2 eV, it missed the refractive index measured below the gap by 3% on average."}, "notes": ["In a magnet one shift for all transitions is crude, and those within an ion's own shell, which colour many such crystals, are missing. Local fields would lower the index and the absorption most for light polarised perpendicular to its chains.", "The onsets share the error of HSE06's gap. In our tests on 44 magnetic insulators of 3d metals, HSE06 missed the measured gap, mostly an edge of absorption, by 0.7 eV on average, and was usually too wide.", "Coordinates of k are in the reciprocal axes of the conventional cell.", "The remaining notes are on the crystal's structure and ground state.", "In our tests on five chlorides and bromides, the gap in r²SCAN with a U was up to 1.5 eV too narrow.", "r²SCAN+U+rVV10 can choose the wrong magnetic order, or give one to a crystal that really has none.", "With a U, an order of the d orbitals can distort a crystal far more than it really does."], "caution": "The crystal's structure or ground state is in some doubt; see the notes after the results.", "values": {"refractive_index_at_long_wavelengths": 1.93, "electronic_permittivity": 3.72, "refractive_index_at_589_nm": 1.93, "refractive_index_at_589_nm_by_polarisation": {"along b": 1.88, "at 32° from a": 1.92, "at 31° from c": 1.99}, "birefringence_at_long_wavelengths": 0.202, "birefringence_at_589_nm": 0.102, "abbe_number": null, "onset_of_direct_absorption_at_1_per_μm_eV": 1.52, "onset_above_band_gap_eV": 0.18, "onset_of_direct_absorption_at_10_per_μm_eV": 1.55, "direct_absorption_at_589_nm_per_μm": 0, "efficiency_of_an_ideal_solar_cell_0.5_μm_thick_by_direct_absorption_percent": 17.3}, "structure": {"cell": {"a": 13.253, "b": 7.015, "c": 6.003, "beta": 90.85}, "sites": [["Fe", "2a", 0, 0, 0], ["Fe", "2a", 0.3328, 0, 0.8359], ["Ga", "2a", 0.1611, 0, 0.4141], ["Cl", "2a", 0.012, 0, 0.6153], ["Cl", "2a", 0.3327, 0, 0.2044], ["Cl", "2a", 0.4871, 0, 0.7333], ["Cl", "2a", 0.8411, 0, 0.0962], ["Cl", "4b", 0.1037, 0.2341, 0.1785], ["Cl", "4b", 0.2431, 0.2316, 0.6531]], "relaxed_in": "r²SCAN+U+rVV10 (U = 2.5 eV on Fe)", "starting_structure": "a calculated one from the Alexandria database"}, "ground_state": {"method": "r²SCAN+U+rVV10", "program": "dft", "energy_above_hull_meV_per_atom": 118, "magnetic_order": "ferromagnetic", "kind_of_order_is_decided_in_this_method": false}, "notes_on_the_results": {"notes": ["Every transition is moved up by 0.43 eV, which makes the least direct gap 1.52 eV, as in HSE06. The band gap in HSE06 is 1.34 eV, and without phonons nothing is absorbed between the two.", "The transition across r²SCAN+U+rVV10's least direct gap, at a point near k = (0, 0.56, 0), is weak: its Kane energy 2|p|²/m is 0.02 eV, as a mean over polarisations. No transition at that point up to 3.0 eV higher has a mean Kane energy of 1 eV. But absorption is strong just above that gap, so the transition across the least direct gap doesn't describe the edge.", "The polarisations' onsets lie close together: their spread, from where one reaches 1 per μm to where all do, is 0.01 eV.", "Up to 9 eV, the mean ε₂, smoothed by 0.1 eV, has peaks of 1.7 at 3.5 eV, 2.1 at 5.1 eV and 1.8 at 6.3 eV.", "The mean index rises by 0.1819 from 656 to 486 nm, for an Abbe number of 5.1, which doesn't count, since the crystal absorbs at or near those wavelengths.", "Sunlight (AM1.5G) offers 35.0 mA/cm² above the band gap of 1.34 eV, of which a film 500 nm thick on a mirror, with no reflection at its front, absorbs 18.3 by direct transitions. With only the radiative loss of a perfect absorber with that gap, a film's efficiency would be 17.3%.", "The remaining notes are on the crystal's structure and ground state.", "The crystal's relaxation moved far from the starting structure.", "The crystal's relaxation began in space group C2/m with 11 atoms in the primitive cell, and didn't keep that symmetry.", "The magnetic order is undecided, since an order that lay near or below parallel spins in rougher runs has no final run on this structure."]}, "run_times": {"this_property": ["HSE06 single point with band energies, 2 runs (11 atoms, 30 k-points, bands at 6 k-points, spin-polarised): 80 s each on 16 vCPUs (Intel Xeon).", "PBEsol+U single point, 2 runs (11 atoms, 12 k-points, spin-polarised): 13 to 17 s each on 4 vCPUs (Intel Xeon).", "PBEsol+U search for the lowest filling of the orbitals (11 atoms, 12 k-points, spin-polarised, light settings): 56 s on 4 vCPUs (Intel Xeon).", "r²SCAN+U+rVV10 single point with independent-particle optics (11 atoms, 144 k-points, 36-point k-mesh for the optics, 116 bands, k·p interpolation between the k-points, spin-polarised): 46 s on 16 vCPUs (Intel Xeon).", "r²SCAN+U+rVV10 single point with independent-particle optics (11 atoms, 144 k-points, 1 k-point for the optics, 27 empty bands, spin-polarised): 68 s on 16 vCPUs (AMD EPYC).", "Together these used 79 vCPU-minutes."]}}